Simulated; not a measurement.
{"property": "binding of a point defect to a dislocation", "host": "BAs", "host_structure": "zinc-blende", "dislocation": "30° Shockley partial", "burgers_vector": "1/6⟨112⟩, 1.95 Å long", "line": "⟨110⟩", "glide_plane": "{111}", "core": "B core", "form": "glide set, with its core atoms paired along the line", "defect": "interstitial Cu", "series": ["Interstitials at the 30° Shockley partial (B core) in BAs, by defect", "Interstitial Cu at the dislocations of BAs, by dislocation"], "definition": "The defect's energy in the perfect crystal less that at its best place found at the core, each over the same cell without it, so that a positive value means attraction. The defect is defined by the atoms added and removed, and may take any shape. The main value has the Fermi level at the middle of each method's own gap, and on each side the charge that HSE06 makes stable there, among those found. The cores' own bands keep their filling.", "cell": "A periodic cell of 576 atoms, 13.5 Å long along the line, has two straight dislocations of opposite sign, joined by a ribbon of intrinsic stacking fault. Each lies 16 Å from the nearest other, and the cell was strained to cancel its mean stress, except along the line. The two cores are chemically unlike, and can carry opposite charges, which shifts each one's electrostatic potential. One dislocation takes the defect.", "method": "Plane-wave PAW DFT in our DFT code, at 0 K, with no vibrations or spin–orbit coupling. Every run has a cutoff of 330 eV (the middle of its fade, and below the program's default for many elements), with our DFT code's larger frozen core for As, and Gaussian smearing of 0.01 eV. r²SCAN relaxed the structures, at its own lattice. The values in HSE06 and a dielectric-dependent r²SCAN hybrid (10.7% exact exchange, which is 1/ε∞ in r²SCAN) are single points on those. Each supercell's energy follows our DFT code's search for lower electronic states, magnetic ones included. The reference is a perfect supercell of 576 atoms with the same length along the line. Forces are under 0.02 eV/Å, at the k-point (¼, ¼, ¼). Charged cells have Kumagai and Oba's correction, with r²SCAN's static permittivity (a mean of 9.4), and the two cells are aligned by the potential at the atoms farthest from the cores. A charge counts only where our own test finds its carriers bound to the defect, and not spread through the cell or along a core. A carrier that only a hybrid's own relaxation would trap is missed.", "search": "At the core the learned potential PET-MAD made 96 relaxations, from unlike hollows and other places and from random leaps. At each charge of the main search another learned potential relaxed 76 starts. In 56 more in all, the interstitial had changed places with a near atom. DFT relaxed 14 structures: the lowest of those, and at other charges its own lowest and some with a bond opened. The perfect crystal was searched likewise, with 2 in DFT.", "known_errors": "This kind of calculation missed its small check against measurements. In Si, r²SCAN binds neutral O 44% and neutral B 90% more strongly than measured, and neutral Au 53% more weakly, though measurements average over sites. A weaker check of sites, mostly against images of nitride alloys, passed with 9 of 10: in eight cases in GaN, AlN and diamond (four from one experiment) r²SCAN puts the solute on the observed side of the core, as its size alone would, and in GaN it picks the dislocation that gathers more Al, but not the one that gathers more Mg. Binding energies in other hosts, and the charge levels, are unchecked. In 15 repeats, a cell with 1.8 times the atoms changed r²SCAN's binding by 0.025 eV (3%) on average, and by up to 0.08 eV (20%) for a charged dopant in GaAs. In 5, a longer line changed it by 0.016 eV (1%) on average. In 29 random cases, two searches from different seeds, one twice as wide and neither with exchanges of atoms, gave main values within 0.05 eV in 25. For a vacancy and an interstitial in SiC they differed by 0.6 and 0.7 eV (19 and 66%). In 6 cases the energy at some charge differed by over 0.1 eV, so the other charges and the levels are less sure. On 67 bindings in 14 semiconductors, r²SCAN in VASP differed by 0.024 eV (2%) on average, and at most by 0.18 eV (43%), for Cu in InP. That leaves out five in which VASP ended in another spin state, and those in which it gave no value. In 58 tests of r²SCAN, PBEsol and RPBE on small cells, these settings gave forces within 0.5% of those at 600 eV with the default cores.", "doubts": ["A charged defect's binding here includes the electrostatic potential of a charged line, which depends on the distance to the other core, and in a real crystal on its screening.", "Some of these results are doubtful; see the notes after them."], "charge": {"at_the_core": 1, "in_the_perfect_crystal": 1}, "binding_energy_eV": {"r²SCAN": 1.32, "HSE06": 1.35, "dielectric-dependent r²SCAN hybrid": 1.34}, "agreement": "All find attraction. They span 0.03 eV, or 2% of their mean size.", "by_charge": {"+3": {"r²SCAN at the core": "leaves holes in a band", "r²SCAN in the perfect crystal": "not calculated"}, "+1": {"r²SCAN at the core": "2 B + 4 As at 2.15–2.55 Å, 0.0 μB", "r²SCAN in the perfect crystal": "4 B + 6 As at 2.13–2.49 Å, 0.0 μB", "binding_eV": {"r²SCAN": 1.32, "HSE06": 1.35}}, "0": {"r²SCAN at the core": "changes the other dislocation's bonds, probably by passing carriers to it", "r²SCAN in the perfect crystal": "leaves electrons in a band"}, "−1": {"r²SCAN at the core": "changes the other dislocation's bonds, probably by passing carriers to it", "r²SCAN in the perfect crystal": "not calculated"}}, "charge_levels": {"about": "Transitions between the charges that count, in eV above the perfect crystal's valence edge, so with no shallow, hydrogen-like ones. HSE06 has only the charges that r²SCAN makes stable, or nearly so, in or near its gap, at the core or in the crystal. The core's are given only within the window in which the clean core stays neutral, as judged by the clean array's bands and by opening a bond to trap two carriers.", "r²SCAN": {"crystal's_gap": 1.4, "in_the_perfect_crystal": "none found", "window": [0.11, 0.7], "at_the_core": "none found", "binding_eV_with_the_Fermi_level_at_the_window's_ends": [1.32, 1.32]}, "HSE06": {"crystal's_gap": 1.84, "in_the_perfect_crystal": "none found", "window": [0.12, 1.16], "at_the_core": "none found", "binding_eV_with_the_Fermi_level_at_the_window's_ends": [1.35, 1.35]}}, "by_place": {"about": "r²SCAN's binding at each unlike place that it relaxed, with the charge +1 there and in the perfect crystal.", "columns": ["x from the core's middle (Å)", "y", "the clean site's volume (% over the crystal's)", "nearest atoms", "binding (eV)"], "rows": [[0.4, 0.4, 3.8, "2 B + 4 As at 2.15–2.55 Å", 1.32], [-0.2, 0.5, 3.4, "4 B + 4 As at 2.22–2.77 Å", 1.27], [0.2, -1.7, 4.2, "4 B + 3 As at 2.06–2.52 Å", 0.94], [0.3, -1.3, 6.2, "4 B + 4 As at 2.21–2.68 Å", 0.87]]}, "structures_in_r²SCAN": {"about": "Of the main states. Atoms are given in Å from the guest, with z along the line, and at the core y normal to {111}. The crystal's nearest neighbours are 2.07 Å apart. An interstitial's clean site is the six nearest atoms of the clean cell. A Löwdin charge depends on its basis, and suits only a comparison of the two places.", "clean_core": {"period_ang": 6.77, "in_6.77_ang_of_line": {"rings_of_3_4_5_or_7_atoms": {"5": 3}, "atoms_without_their_four_usual_neighbours": {"B bonded to 3 As and 1 B": 2}}, "shortest_and_longest_bonds_ang": {"B–As": [2.0, 2.19], "B–B": [1.82, 1.82]}, "least_and_greatest_bond_angle_deg": [87, 130]}, "at_the_core": {"ang_from_the_core's_middle": 0.6, "side": "level with its middle", "clean_site's_Voronoi_volume_percent_over_the_crystal's": 3.8, "electron's_potential_energy_at_the_clean_site_over_the_far_atoms'_eV": 0.44, "nearest_atoms": "2 B + 4 As at 2.15–2.55 Å", "host_atoms_that_moved_over_0.3_bonds": 0, "Lowdin_charge_e": 0.85, "moment_added_to_the_cell_muB": 0.0, "charge_correction_eV": 0.09, "atoms": ["Cu 0.00 0.00 0.00", "B -0.23 0.13 -2.13", "B 2.34 -0.06 0.09", "As 1.31 -0.79 1.87", "As -2.07 -0.78 -0.99", "As 1.55 -0.82 -1.75", "As -0.30 2.13 -1.37", "B -0.41 0.12 2.89", "B -1.28 2.68 0.45", "As -0.36 2.08 2.20", "B -3.08 -0.08 0.72", "As 2.51 2.03 0.24", "As -2.17 -0.76 2.48", "B 1.17 -2.86 1.47", "B -1.90 -2.84 -0.67", "B 1.63 2.77 -1.43", "B 1.21 -2.87 -1.95"]}, "in_the_perfect_crystal": {"nearest_atoms": "4 B + 6 As at 2.13–2.49 Å", "host_atoms_that_moved_over_0.3_bonds": 0, "Lowdin_charge_e": 0.99, "moment_added_to_the_cell_muB": 0.0, "charge_correction_eV": 0.09, "atoms": ["Cu 0.00 0.00 0.00", "B 1.01 -0.71 -1.74", "B 1.01 -0.71 1.75", "B -2.01 -0.71 0.00", "B 0.00 2.14 0.00", "As -1.02 -1.43 -1.75", "As 1.01 1.44 -1.75", "As 2.03 -1.43 0.00", "As -1.02 -1.43 1.76", "As 1.01 1.44 1.76", "As -2.03 1.44 0.00"]}}, "notes_on_the_results": {"doubts": ["In r²SCAN the clean cell would itself take up charge at that Fermi level, so the neutral line isn't the true reference there."]}, "run_times": ["r²SCAN relaxation of the host alone in the dipole's cell, with a search for lower electronic states, in our DFT code (576 atoms): 33 s on one H100.", "a search of a defect's sites and shapes, with the learned potential PET-MAD, 2 runs (576 atoms): 327 to 624 s each on 16 vCPUs (AMD EPYC, Intel Xeon).", "r²SCAN relaxation of the defect in the dipole's cell, with a search for lower electronic states, in our DFT code, 14 runs (577 atoms): 28 to 47 s each on one H100.", "relaxations with a learned potential, and not DFT, 10 runs (577 atoms): 6 to 21 s each on one shared H100.", "HSE06 single point of the defect in the dipole's cell, with a search for lower electronic states, in our DFT code (577 atoms): 42 s on one H100.", "HSE06 single point of the host alone in the dipole's cell, with a search for lower electronic states, in our DFT code (576 atoms): 39 s on one H100.", "r²SCAN relaxation of carriers that the clean core traps, in the dipole's cell, with a search for lower electronic states, in our DFT code, 2 runs (576 atoms): 32 to 42 s each on one H100.", "dielectric-dependent r²SCAN hybrid single point of the defect in the dipole's cell, with a search for lower electronic states, in our DFT code (577 atoms): 51 s on one H100.", "dielectric-dependent r²SCAN hybrid single point of the host alone in the dipole's cell, with a search for lower electronic states, in our DFT code (576 atoms): 48 s on one H100.", "r²SCAN relaxation of the host alone in the perfect supercell, with a search for lower electronic states, in our DFT code (576 atoms): 20 s on one H100.", "r²SCAN relaxation of the defect in the perfect supercell, with a search for lower electronic states, in our DFT code, 2 runs (577 atoms): 27 to 33 s each on one H100.", "HSE06 single point of the defect in the perfect supercell, with a search for lower electronic states, in our DFT code (577 atoms): 43 s on one H100.", "HSE06 single point of the host alone in the perfect supercell, with a search for lower electronic states, in our DFT code (576 atoms): 38 s on one H100.", "dielectric-dependent r²SCAN hybrid single point of the defect in the perfect supercell, with a search for lower electronic states, in our DFT code (577 atoms): 51 s on one H100.", "dielectric-dependent r²SCAN hybrid single point of the host alone in the perfect supercell, with a search for lower electronic states, in our DFT code (576 atoms): 47 s on one H100."]}